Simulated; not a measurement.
{"formula": "CuZn3InS5", "space_group": "P1", "property": "Bader charges", "method": {"name": "r²SCAN, with Bader's analysis of the density", "program": "our DFT code", "known_error": "In our tests on over 100 crystals, our DFT code's and VASP's mean charges of an element differed by 0.01 e in the median, and by about 0.3 e at most, in perchlorates, where our DFT code's match a calculation with all the electrons."}, "notes": ["A Bader charge is not an oxidation state: in a salt it's usually smaller, and in an alloy it also counts how the atoms share the space.", "Our own script averages the atoms' charges, and gives any maximum of the density on a bond between two like atoms of a non-metal or metalloid to those atoms.", "The remaining notes are on the crystal's structure and ground state.", "r²SCAN puts Cu's and Ag's filled d levels too high, so such a compound's gap is typically 0.6 to 1.1 eV too narrow, and can close."], "values": {"mean_charges_e": {"Cu": 0.53, "Zn": 0.96, "In": 1.34, "S": -0.95}, "mean_basin_volumes_Å3": {"Cu": 14.2, "Zn": 13.2, "In": 18.4, "S": 26.0}}, "structure": {"cell": {"a": 6.321, "b": 6.658, "c": 10.172, "alpha": 109.11, "beta": 90.02, "gamma": 89.98}, "sites": [["Cu", "1a", 0, 0, 0], ["Cu", "1a", 0.4994, 0.8711, 0.3974], ["Zn", "1a", 0.0033, 0.2025, 0.4015], ["Zn", "1a", 0.4972, 0.2647, 0.2067], ["Zn", "1a", 0.496, 0.4627, 0.5892], ["Zn", "1a", 0.4987, 0.6694, 0.0017], ["Zn", "1a", 0.9902, 0.4019, 0.7943], ["Zn", "1a", 0.9972, 0.7993, 0.598], ["In", "1a", 0.4989, 0.0613, 0.7993], ["In", "1a", 0.9978, 0.5982, 0.1997], ["S", "1a", 0.3627, 0.9985, 0.0099], ["S", "1a", 0.3656, 0.4141, 0.797], ["S", "1a", 0.3674, 0.7904, 0.5868], ["S", "1a", 0.3694, 0.1954, 0.3999], ["S", "1a", 0.3906, 0.5999, 0.2007], ["S", "1a", 0.8625, 0.8798, 0.4076], ["S", "1a", 0.8675, 0.2476, 0.1985], ["S", "1a", 0.8677, 0.6711, 0.9895], ["S", "1a", 0.8672, 0.4696, 0.5974], ["S", "1a", 0.8913, 0.0675, 0.8014]], "relaxed_in": "r²SCAN", "starting_structure": "a calculated one from the Materials Project"}, "ground_state": {"method": "r²SCAN", "program": "our DFT code", "energy_above_hull_meV_per_atom": 11, "magnetic_order": "none"}, "run_times": {"this_property": ["Our DFT code, r²SCAN single point with Bader charges (20 atoms, 96 k-points): 58 s on 16 vCPUs (Intel Xeon)."]}}